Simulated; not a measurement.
{"formula": "K4Nb2S11", "space_group": "Pca2_1", "property": "relaxed structure and ground state", "method": {"name": "r²SCAN+rVV10", "program": "dft", "in_general": "The crystal is relaxed with density functional theory in a plane-wave PAW code, using r²SCAN+rVV10, with spin. That is r²SCAN, a meta-GGA functional, with the nonlocal rVV10 term for dispersion forces. DFT starts from a learned potential's guess (PET-MAD or PET-OMat) where that lies near the starting structure, and from the starting structure too where the guess goes far. A few collinear magnetic orders are tried wherever a moment survives, and the relaxation keeps the starting symmetry unless such an order lowers it. All this is at 0 K, for perfectly ordered crystals, without zero-point energy, spin–orbit coupling or a Hubbard U."}, "structure": {"cell": {"a": 13.093, "b": 7.417, "c": 17.83}, "sites": [["K", "4a", 0.038, 0.2102, 0], ["K", "4a", 0.0853, 0.1824, 0.2973], ["K", "4a", 0.2121, 0.8024, 0.1504], ["K", "4a", 0.226, 0.6494, 0.8983], ["Nb", "4a", 0.0635, 0.259, 0.7453], ["Nb", "4a", 0.1211, 0.2046, 0.5562], ["S", "4a", 0.0192, 0.4737, 0.6432], ["S", "4a", 0.0221, 0.0237, 0.6498], ["S", "4a", 0.0478, 0.7609, 1.0016], ["S", "4a", 0.0608, 0.4025, 0.4502], ["S", "4a", 0.0836, 0.7463, 0.309], ["S", "4a", 0.1023, 0.5817, 0.7313], ["S", "4a", 0.1636, 0.0113, 0.8003], ["S", "4a", 0.184, 0.2559, 0.8538], ["S", "4a", 0.1904, 0.9745, 0.493], ["S", "4a", 0.2355, 0.415, 0.0725], ["S", "4a", 0.2473, 0.2347, 0.6604]], "relaxed_in": "r²SCAN+rVV10", "starting_structure": "a measured one from the Crystallography Open Database", "before_relaxation": {"space_group": "Pca2_1", "cell": {"a": 13.107, "b": 7.471, "c": 17.966}, "sites": [["K", "4a", 0.0452, 0.2098, 0], ["K", "4a", 0.0868, 0.179, 0.2975], ["K", "4a", 0.2196, 0.805, 0.1467], ["K", "4a", 0.2297, 0.6535, 0.8939], ["Nb", "4a", 0.0589, 0.259, 0.7413], ["Nb", "4a", 0.1165, 0.2082, 0.5527], ["S", "4a", 0.0139, 0.4718, 0.6401], ["S", "4a", 0.019, 0.0261, 0.6455], ["S", "4a", 0.0513, 0.7569, 0.9962], ["S", "4a", 0.0571, 0.4064, 0.4484], ["S", "4a", 0.084, 0.744, 0.3036], ["S", "4a", 0.0963, 0.5806, 0.7279], ["S", "4a", 0.1587, 0.0143, 0.7973], ["S", "4a", 0.179, 0.2597, 0.8488], ["S", "4a", 0.1853, 0.9848, 0.4884], ["S", "4a", 0.2408, 0.4174, 0.0695], ["S", "4a", 0.2427, 0.2385, 0.656]]}}, "values": {"volume_Å3_per_atom": 25.46, "density_g_per_cm3": 2.67, "formation_energy_eV_per_atom": -1.081, "cohesive_energy_eV_per_atom": 4.09, "band_gap_eV": 1.62, "least_direct_gap_eV": 1.62, "magnetic_order": "none"}, "measured": ["Measured at 293 K: a = 13.107 Å, b = 7.471 Å and c = 17.966 Å (European Journal of Solid State and Inorganic Chemistry 33, 527, 1996; COD 4030817). The relaxed volume is 1.6% smaller. In the measured cell, the relaxed fractional coordinates put every atom within 0.12 Å of its measured place."], "notes_on_the_results": {"notes": ["Relaxed K₄Nb₂S₁₁: space group Pca2_1, 68 atoms in the primitive cell, 25.46 Å³ per atom, 2.67 g/cm³", "Neighbours: K1 has 12 S at 3.25 to 4.19 Å and 1 Nb at 3.85 Å [2 more S at 4.77 to 4.81 Å]. K2 has 8 S at 3.19 to 3.56 Å [3 more S at 3.99 to 4.06 Å]. K3 has 10 S at 3.21 to 3.85 Å [2 more S at 4.25 to 4.28 Å]. K4 has 8 S at 3.05 to 3.56 Å [1 more S at 3.89 Å]. Nb1 and Nb2 have 7 S (6 at 2.23 to 2.52 and 1 at 2.85 to 2.86 Å) [distorted NbS₇ pentagonal bipyramid]. S1 and S11 have 1 S at 2.07 Å, 2 Nb (1 at 2.49 to 2.50 and 1 at 2.85 to 2.86 Å) and 2 K at 3.26 to 3.66 Å. S2 has 2 Nb at 2.50 Å (88° apart) and 4 K (3 at 3.28 to 3.35 and 1 at 3.85 Å). S3, S4, S6, S8 and S10 have 1 S at 2.07 to 2.08 Å, 1 Nb at 2.43 to 2.52 Å (S–S–Nb 63 to 67°) and 3 K at 3.07 to 3.56 Å. S5 has 1 Nb at 2.23 Å and 4 K (3 at 3.05 to 3.32 and 1 at 3.77 Å). S7 has 1 S at 2.07 Å, 1 Nb at 2.46 Å (S–S–Nb 66°) and 4 K at 3.31 to 3.56 Å. S9 has 1 Nb at 2.24 Å and 5 K (3 at 3.14 to 3.34 and 2 at 3.96 to 4.06 Å). The shortest Nb–Nb distance is 3.48 Å.", "Formation energy: −1.081 eV per atom, from bcc K (space group Im-3m), bcc Nb (space group Im-3m) and orthorhombic S₈ (space group Fddd).", "Magnetism: no moments survive from a start with parallel spins.", "Band gap (r²SCAN+rVV10): 1.62 eV, direct, at the zone-boundary point k = (0, 0.5, 0). The conduction bands are as low at a point near k = (0.22, 0.5, 0), to within 0.01 eV. Here k is in the reciprocal axes of the conventional cell."]}, "run_times": {"this_calculation": ["The learned potential PET-MAD, first guess at the structure, which DFT may not use (68 atoms): 13 s on 4 vCPUs (Intel Xeon).", "r²SCAN+rVV10 single point, 2 runs (68 atoms): 45 s (6 k-points, spin-polarised) and 71 s (45 k-points) on 16 vCPUs (AMD EPYC).", "r²SCAN+rVV10 relaxation (68 atoms, 6 k-points, 7 steps): 39 s on 16 vCPUs (AMD EPYC).", "r²SCAN+rVV10 single point with band energies, 2 runs (68 atoms, 6 k-points): 62 s (bands at 29 k-points) and 67 s (bands at 31 k-points) on 16 vCPUs (AMD EPYC).", "Together these used 77 vCPU-minutes."]}}